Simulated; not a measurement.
{"formula": "ScRhPtCu", "space_group": "F-43m", "property": "Bader charges", "method": {"name": "r²SCAN, with Bader's analysis of the density", "program": "our DFT code", "known_error": "In our tests on over 100 crystals, our DFT code's and VASP's mean charges of an element differed by 0.01 e in the median, and by about 0.3 e at most, in perchlorates, where our DFT code's match a calculation with all the electrons."}, "notes": ["A Bader charge is not an oxidation state: in a salt it's usually smaller, and in an alloy it also counts how the atoms share the space.", "Our own script averages the atoms' charges, and gives any maximum of the density on a bond between two like atoms of a non-metal or metalloid to those atoms.", "Electrons between the atoms, as in an electride, count as an atom's unless the density has a maximum there.", "The values leave out spin–orbit coupling."], "caution": "The crystal's structure or ground state is in some doubt; see the notes after the results.", "values": {"mean_charges_e": {"Sc": 1.64, "Rh": -0.65, "Pt": -1.13, "Cu": 0.14}, "mean_basin_volumes_Å3": {"Sc": 9.2, "Rh": 17.9, "Pt": 20.7, "Cu": 11.7}}, "structure": {"cell": {"a": 6.201}, "sites": [["Sc", "4a", 0, 0, 0], ["Rh", "4c", 0.25, 0.25, 0.25], ["Pt", "4d", 0.75, 0.75, 0.75], ["Cu", "4b", 0.5, 0.5, 0.5]], "relaxed_in": "r²SCAN", "starting_structure": "a calculated one from the Alexandria database"}, "ground_state": {"method": "r²SCAN", "program": "our DFT code", "energy_above_hull_meV_per_atom": 92, "magnetic_order": "none"}, "notes_on_the_results": {"notes": ["The remaining notes are on the crystal's structure and ground state.", "The crystal lies 92 meV per atom above another structure of this formula, one from Alexandria in space group Pmmm."]}, "run_times": {"this_property": ["Our DFT code, r²SCAN single point with Bader charges (4 atoms, 15×15×15 k-mesh): 25 s on 4 vCPUs (Intel Xeon)."]}}